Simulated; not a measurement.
{"formula": "RbF", "space_group": "Fm-3m", "property": "the electronic and static permittivities, Born charges and optical vibrations at Γ", "method": {"name": "the dielectric response, starting from the crystal as relaxed in PBE0", "program": "our DFT code", "run_in": "PBE0", "as_run": ["Our DFT code calculated the response to a field and the vibrations at Γ by perturbation theory in PBE0, for the relaxed crystal."], "by_quantity": ["birefringence: PBE0, of the electrons alone, at long wavelengths; in size", "refractive index: PBE0, of the electrons alone, at long wavelengths"], "in_general": "Perturbation theory gives the electronic permittivity and, except in most magnets, the Born charges. Where it can't take the ground state's functional, another stands in. Harmonic vibrations give the ions' part. Against measurements, r²SCAN's electronic permittivity was typically 5% off (HSE06's 2%), at worst 31% high or 66% low, and the top frequency 3%. Across 120 crystals, r²SCAN's static permittivity was typically 4% off below 20, and 21% above. Our DFT code gives the electrons' response and force constants. A repeat uses VASP. Our own scripts take slopes where runs give only forces or Berry phases, impose symmetry and sum rules, find the modes, and apply Gonze and Lee's formulas."}, "notes": ["Our DFT code calculated the response to a field and the vibrations at Γ by perturbation theory in PBE0, for the relaxed crystal."], "structure": {"cell": {"a": 5.686}, "sites": [["Rb", "4a", 0, 0, 0], ["F", "4b", 0.5, 0.5, 0.5]], "relaxed_in": "PBE0", "starting_structure": "a measured one from the Crystallography Open Database"}, "values": {"electronic_permittivity": 1.97, "static_permittivity": 7.0, "refractive_index": 1.404, "birefringence": 0, "lowest_optical_vibration_at_Γ_in_cm⁻¹": 140, "highest_vibration_at_Γ_without_the_longitudinal_shift_in_cm⁻¹": 140, "highest_vibration_at_Γ_with_the_longitudinal_shift_in_cm⁻¹": 263}, "notes_on_the_results": {"notes": ["Electronic permittivity ε∞, with the ions held: 1.97. Well below the gap and above the vibrations, the mean gives a refractive index of 1.404.", "Born charges in e, as means over directions: Rb +1.19, F −1.19.", "Static permittivity, with the ions free and the cell held: 6.96. The ions' part comes from the vibration at 140 cm⁻¹, whose kinetic energy is 82% F and 18% Rb.", "Optical vibrations at Γ, without the longitudinal shift, in cm⁻¹: 140* (×3). Those marked * are infrared-active. With the field that a long polar wave brings, the highest frequency in any direction is 263 cm⁻¹."]}, "run_times": {"this_calculation": ["Our DFT code, PBE0 DFPT Γ-point phonons with their ground state (2 atoms, 6×6×6 k-mesh): 10 s on 16 vCPUs (Intel Xeon).", "Our DFT code, PBE0 single point (2 atoms, 4×4×4 k-mesh): 2 s on 16 vCPUs (Intel Xeon).", "Our DFT code, PBE0 DFPT permittivity and Born charges with their ground state (2 atoms, 4×4×4 k-mesh): 3 s on 16 vCPUs (Intel Xeon).", "Together these used 4.0 vCPU-minutes."]}}